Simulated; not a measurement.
{"formula": "MgTi5Mn4", "space_group": "P4/mmm", "property": "optical response and colour of a metal", "method": {"name": "r²SCAN", "program": "dft", "known_error": "In our tests on 21 metals, its reflectance near 633 nm missed the measured one by 4 percentage points in the median, but by 19 to 28 in copper, TiN and AuAl₂, and in an earlier test by 38 in VN."}, "notes": ["The spectrum is that of independent particles, without local fields or spin–orbit coupling. The free electrons' damping isn't calculated, but taken as 0.1 eV. The transitions between bands are smeared by 0.1 eV, and their lifetimes, which would smooth peaks and dips, are left out.", "A reflectance is a flat surface's at normal incidence, and the colour is that of its mirror reflection in daylight. They and ε are means over polarisations. The film is free-standing and has that mean ε, and the sunlight is AM1.5G. The sphere is far smaller than the wavelength, and a value for a range is a mean over photon energy. The dip is the lowest clear local minimum from 390 to 750 nm, and its place is only rough.", "These are the figures of the magnetic order that is given, and can change much with that order. The plasma energy and colour can be far off if the moments are false.", "The lowest plasmon is taken as the first energy at which ε₁ rises through zero with an ε₂ under 2, or under 5 if that zero is sharp. The strongest peak of energy loss can lie far higher. Over 8 eV ε₁ often grazes zero, so the plasmon can be many eV wide, and another zero could have counted. Its energy hasn't been tested against measurement.", "The remaining notes are on the crystal's structure and ground state.", "r²SCAN can give a metal moments that are too large, or that the real one lacks, and can choose the wrong order."], "caution": "The crystal's structure or ground state is in some doubt; see the notes after the results.", "structure": {"cell": {"a": 3.015, "c": 16.252}, "sites": [["Mg", "1a", 0, 0, 0], ["Ti", "1d", 0.5, 0.5, 0.5], ["Ti", "2h", 0.5, 0.5, 0.1365], ["Ti", "2h", 0.5, 0.5, 0.3103], ["Mn", "2g", 0, 0, 0.2168], ["Mn", "2g", 0, 0, 0.4075]], "relaxed_in": "r²SCAN", "starting_structure": "a calculated one from the Alexandria database"}, "values": {"unscreened_plasma_energy_of_free_electrons_eV": 3.0, "least_unscreened_plasma_energy_over_polarisations_eV": 1.99, "polarisation_of_plasmon_and_onset": "across c", "lowest_plasmon_eV": 15.42, "interband_onset_eV": null, "reflectance_percent": {"450 nm": 52, "550 nm": 53, "633 nm": 53, "650 nm": 52}, "permittivity_at_633_nm": {"ε1": 7.2, "ε2": 24}, "dip_in_reflectance": {"wavelength_nm": 460, "reflectance_percent": 52}, "interband_ε2": {"0.5 eV": 69, "0.75 eV": 54, "1 eV": 37, "1.25 eV": 34, "1.5 eV": 26, "2 eV": 24, "3 eV": 22, "5 eV": 9.1}, "colour_CIELAB": {"L*": 78, "a*": -1, "b*": 1, "C*": 1}, "sunlight_absorbed_by_an_opaque_piece_percent": 43, "daylight_through_a_10_nm_film_percent": 19, "width_of_hyperbolic_range_eV": 0.0, "absorption_of_a_small_sphere_in_water_um2_per_um3": {"400 to 700 nm": 10, "700 to 1350 nm": 4.7}, "mean_interband_ε2_from_800_to_2500_nm": 43}, "ground_state": {"method": "r²SCAN", "program": "dft", "energy_above_hull_meV_per_atom": 28, "magnetic_order": "ferrimagnetic", "kind_of_order_is_decided_in_this_method": false}, "notes_on_the_results": {"notes": ["The free electrons' plasma energy is 3.00 eV (3.4 across c and 2.0 along c). The plasmon is given for light polarised across c, where the crystal conducts best. That polarisation's ε₁ first rises through zero at 0.42 eV, but with an ε₂ of 66 that is too damped to count as a plasmon. The lowest zero that is sharp, or has little loss, is the plasmon at 15.42 eV.", "For light polarised across c, the ε₂ of the transitions between bands is already over 1 at 0.3 eV, the lowest energy that is looked at, so no onset is given. A clear window, in which it stays under 1 just above the plasmon, is looked for only where the plasmon lies under 5 eV.", "The absorption of a small sphere of it in water has no strong, clear peak between 0.5 and 5 eV, but rises to 47 μm² per μm³ by 5 eV. The sphere's plasmon needs ε₁ near −3.5 and a small ε₂.", "From 0.67 eV to 1.03 eV, ε₁ is negative for one polarisation and positive for another, and that is the widest of several such stretches. But to count as hyperbolic it has to be larger in size than ε₂ in both, and no such range is 0.05 eV wide. Within that stretch it comes nearest at 0.88 eV, where ε is −6.9 + 44i across c and 13 + 55i along c.", "The remaining notes are on the crystal's structure and ground state.", "The magnetic order is undecided, since the lowest states are too close to rank with confidence."]}, "run_times": {"this_property": ["r²SCAN single point with independent-particle optics (10 atoms, 576 k-points, 288-point k-mesh for the optics, 158 bands, k·p interpolation between the k-points, spin-polarised): 4.9 min on 4 vCPUs (AMD EPYC)."]}}